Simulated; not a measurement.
{"material": "amorphous SiO₂/largely crystalline HfO₂ with an oxide layer of 75% Ti and 25% Sn", "family": "dipole layers between amorphous silica and largely crystalline hafnia", "design": {"dopant": "Sn", "codopant": "Ti", "share": 75}, "added_cations_1e14_per_cm2": {"Sn": 1.81, "Ti": 5.44}, "method": "Learned potentials made this structure. NEP89 quenched the two films, and PET-MAD relaxed them, and then, with every mass set to 25 u, melted the middle of the stack at 5000 K, held it at 3200 K for 4.5 ps, cooled it to 1400 K in 9 ps and then to 100 K, and relaxed it. r²SCAN at 500 eV (PAW, Γ point, dipole correction) then relaxed it for up to 12 steps, towards 0.12 eV/Å. Atoms tagged 0 stayed where the potentials put them, and those tagged 2 moved as one body. The undoped stacks' and crystalline oxides' values were calculated beforehand in the DFT code, with the same PAW files. A threshold shift is the vacuum step of a blank, which is the same stack with a layer of HfO₂, less this stack's.", "check_against_measurements": "This method missed its check: for six elements, differences between mean shifts were 0.32 V off, where 0.25 was allowed and predicting no change gives 0.44. That supports a large change's direction, and not its size. The other quantities are unchecked. No measured shift was compared for Sn. Measured with Ti alone, in other stacks: about +0.25 V for 1 nm of its oxide (Maeng et al., Applied Physics Letters 96, 082905, 2010).", "limits": "There is no silicon channel, gate metal or fixed charge, and the layer was put at the interface by hand. The potentials have no explicit long-range electrostatics. PET-MAD's energies favour large dipoles more than r²SCAN's do, so it probably exaggerates differences between layers. The slab's free faces can set its gap. The melt's height is fixed by an assumed volume for each oxide, which the added thickness mostly repeats.", "note": "This is one small glass. Its step scatters from glass to glass by 0.6 to 1.2 V, depending on the layer, so only the mean of many is a prediction. A state's shares are as the DFT code divides it among the atoms, and another division would give other shares.", "zero_of_the_shifts": "The blank only adds HfO₂ to HfO₂, which should shift nothing, yet its vacuum step lies 0.26 ± 0.05 V from that of the stack with no layer, for an unknown cause. So the zero of these shifts is unsure by about that much, and those from the blank were mostly more negative than the measured ones. This layer's mean shift is negative from the blank and positive from the stack with no layer, so the calculation doesn't show which way it moves a threshold.", "threshold_shift_of_all_cells_V": {"mean": -0.15, "standard_error": 0.065, "cells": 123, "mean_from_the_stack_with_no_layer": 0.126}, "r2SCAN": {"vacuum_step_hafnia_less_silica_eV": -2.303, "slab_gap_eV": 2.918, "highest_filled_state_shares": {"Si": 0.03, "O": 0.94, "Hf": 0.0, "Sn": 0.0, "Ti": 0.03}, "lowest_empty_state_shares": {"Si": 0.0, "O": 0.23, "Hf": 0.06, "Sn": 0.01, "Ti": 0.7}, "threshold_shift_V": 0.759, "largest_force_left_eV_per_angstrom": 0.08, "dopants": {"Sn": {"effective_coordination_number": 5.32, "oxygen_bond_angstrom": 2.033, "share_of_its_oxygens_on_Si": 0.18, "share_of_its_oxygens_on_Hf": 0.91}, "Ti": {"effective_coordination_number": 4.53, "oxygen_bond_angstrom": 1.889, "share_of_its_oxygens_on_Si": 0.36, "share_of_its_oxygens_on_Hf": 0.55}}, "Si_O_Si_bridges": 43, "oxygens_on_one_Si": 10, "O_O_bonds": 0}, "structure_from_the_learned_potentials": {"cell_angstrom": [10.5, 10.5, 29.0], "elements": "Si O Si Si Si O O O O Si O O Si O O O O O Si O O Si O O Si Si O Si O Si O O O O Si O O Si O Si O O O Si Si O Si Si Si O Si O O O Si O O O O O O O O Si O O O O O Si O O Hf O Hf O O O O O O Hf O O O Hf Hf O Hf O O Hf Hf Hf O O Hf O Hf O O Hf Hf Hf O Hf O O O Hf O O Hf Hf Hf O O O O O O Hf O O Hf O O O O O O O O O O Hf O O Hf Hf O O O O O O O O O O Sn O Ti O Ti Ti O Sn Ti Ti O O O Ti O O O O", "tags": "000010011100010000011100110110011101101110000110110000111001101111001000221212122212212122222111211121122122221122122121122111222221111112111111111111111111111111111111", "positions_angstrom": [[8.664, 9.329, 6.238], [10.185, 8.838, 6.177], [7.684, 6.596, 6.091], [7.259, 2.282, 8.517], [8.887, 8.508, 11.155], [2.057, 10.131, 6.159], [5.978, 1.662, 7.723], [1.486, 3.462, 12.169], [2.42, 5.917, 11.508], [2.757, 2.328, 9.136], [9.453, 3.037, 5.244], [3.985, 9.291, 7.634], [4.941, 5.082, 6.264], [10.304, 0.226, 9.502], [10.035, 4.465, 7.493], [1.264, 8.725, 8.222], [8.048, 9.364, 7.758], [1.68, 3.224, 8.29], [7.469, 8.053, 8.557], [3.702, 10.381, 12.231], [3.521, 7.372, 9.496], [2.342, 0.343, 11.497], [6.226, 5.941, 5.748], [8.746, 0.332, 5.627], [5.172, 4.395, 9.238], [3.786, 6.554, 10.884], [8.416, 2.32, 7.401], [9.158, 0.86, 10.517], [4.071, 3.222, 9.383], [5.539, 1.998, 6.177], [4.389, 0.881, 5.907], [10.241, 5.023, 12.384], [10.293, 8.232, 10.386], [7.846, 1.364, 9.708], [3.386, 0.126, 6.948], [2.379, 1.666, 10.57], [0.602, 4.927, 9.952], [2.026, 5.938, 6.111], [8.762, 10.099, 11.476], [4.785, 9.254, 11.764], [6.662, 3.687, 9.156], [6.88, 1.986, 5.254], [7.811, 8.13, 5.49], [4.512, 8.522, 8.935], [0.859, 4.606, 8.407], [9.67, 2.104, 11.421], [1.208, 0.665, 14.294], [1.22, 8.806, 6.601], [1.134, 4.914, 11.498], [4.898, 5.403, 10.5], [9.922, 4.499, 5.864], [8.8, 5.603, 5.469], [1.813, 5.718, 7.712], [5.887, 7.891, 8.416], [8.255, 6.808, 13.756], [0.392, 2.1, 14.437], [4.347, 7.672, 11.936], [4.932, 5.23, 7.867], [3.539, 5.602, 5.646], [1.974, 9.612, 10.519], [0.122, 10.274, 15.149], [0.9, 5.006, 5.348], [4.951, 9.508, 10.164], [0.689, 9.333, 9.6], [7.747, 8.065, 10.114], [8.7, 7.606, 12.434], [4.967, 3.49, 5.953], [1.839, 7.519, 5.858], [9.453, 7.17, 14.825], [8.409, 1.913, 5.83], [7.998, 6.759, 7.705], [3.024, 1.074, 8.192], [6.324, 5.312, 22.23], [7.436, 3.562, 21.94], [4.914, 0.05, 19.549], [10.157, 0.059, 21.742], [7.521, 5.444, 16.172], [7.766, 1.813, 23.754], [2.462, 8.72, 16.326], [4.958, 1.809, 23.706], [10.156, 3.555, 21.738], [3.66, 0.059, 23.329], [9.541, 8.965, 17.803], [2.188, 0.058, 21.937], [7.437, 0.064, 21.94], [2.201, 8.738, 18.28], [1.072, 1.809, 22.219], [5.752, 5.295, 19.967], [1.074, 8.809, 22.222], [2.516, 8.81, 23.752], [2.515, 1.812, 23.745], [8.912, 3.559, 23.327], [1.074, 5.308, 22.22], [10.042, 3.414, 19.641], [1.26, 0.146, 18.179], [8.291, 3.904, 18.737], [6.325, 8.813, 22.228], [4.878, 8.407, 15.452], [10.053, 7.256, 19.576], [8.283, 6.661, 18.86], [4.908, 0.062, 21.746], [4.724, 7.216, 19.689], [1.866, 5.3, 17.966], [8.911, 0.061, 23.329], [7.768, 5.31, 23.756], [9.074, 1.482, 15.395], [10.21, 1.81, 23.698], [4.958, 5.31, 23.705], [2.186, 7.059, 21.938], [6.322, 1.812, 22.229], [3.619, 1.641, 19.724], [6.098, 8.795, 20.128], [3.66, 7.058, 23.33], [3.658, 3.559, 23.329], [10.078, 0.06, 19.413], [10.155, 7.058, 21.738], [4.958, 8.809, 23.702], [6.596, 0.073, 18.299], [2.515, 5.309, 23.751], [5.495, 3.766, 14.844], [8.815, 9.014, 20.035], [8.914, 7.059, 23.33], [7.768, 8.815, 23.755], [7.648, 2.655, 16.259], [2.204, 1.942, 18.314], [0.443, 5.322, 19.974], [4.907, 7.06, 21.745], [10.21, 5.307, 23.695], [4.907, 3.559, 21.746], [2.187, 3.561, 21.933], [10.21, 8.804, 23.698], [5.985, 7.326, 18.088], [0.851, 1.833, 20.075], [3.168, 6.778, 18.596], [0.744, 3.445, 17.987], [7.497, 8.705, 18.52], [8.842, 1.667, 19.787], [7.436, 7.063, 21.945], [7.494, 1.958, 18.239], [6.936, 5.279, 18.084], [3.845, 10.305, 17.765], [5.777, 3.44, 17.938], [3.02, 4.077, 19.092], [2.643, 0.58, 14.957], [7.378, 8.479, 16.454], [6.135, 1.883, 20.069], [3.612, 8.939, 19.817], [5.376, 0.285, 15.213], [0.875, 8.824, 20.024], [7.826, 5.277, 13.585], [4.753, 3.394, 19.71], [6.845, 7.479, 14.289], [10.232, 3.174, 12.786], [5.144, 5.624, 16.738], [6.005, 7.116, 15.999], [3.738, 9.977, 15.946], [0.781, 7.051, 17.975], [9.35, 8.836, 15.82], [6.374, 9.549, 14.519], [7.298, 4.051, 14.872], [6.048, 9.55, 12.719], [8.612, 2.906, 13.965], [8.133, 10.295, 14.809], [4.326, 3.928, 16.288], [2.739, 4.865, 16.272], [1.237, 0.42, 12.69], [3.492, 2.412, 16.886], [9.18, 1.036, 17.401]]}, "structure_after_r2SCAN": {"cell_angstrom": [10.5, 10.5, 29.0], "elements": "Si O Si Si Si O O O O Si O O Si O O O O O Si O O Si O O Si Si O Si O Si O O O O Si O O Si O Si O O O Si Si O Si Si Si O Si O O O Si O O O O O O O O Si O O O O O Si O O Hf O Hf O O O O O O Hf O O O Hf Hf O Hf O O Hf Hf Hf O O Hf O Hf O O Hf Hf Hf O Hf O O O Hf O O Hf Hf Hf O O O O O O Hf O O Hf O O O O O O O O O O Hf O O Hf Hf O O O O O O O O O O Sn O Ti O Ti Ti O Sn Ti Ti O O O Ti O O O O", "tags": "000010011100010000011100110110011101101110000110110000111001101111001000221212122212212122222111211121122122221122122121122111222221111112111111111111111111111111111111", "positions_angstrom": [[8.664, 9.329, 6.238], [10.185, 8.838, 6.177], [7.684, 6.596, 6.091], [7.259, 2.282, 8.517], [8.919, 8.579, 11.11], [2.057, 10.131, 6.159], [5.978, 1.662, 7.723], [1.531, 3.513, 12.128], [2.49, 5.958, 11.534], [2.775, 2.34, 9.124], [9.453, 3.037, 5.244], [3.985, 9.291, 7.634], [4.941, 5.082, 6.264], [10.347, 0.289, 9.478], [10.035, 4.465, 7.493], [1.264, 8.725, 8.222], [8.048, 9.364, 7.758], [1.68, 3.224, 8.29], [7.469, 8.053, 8.557], [3.729, 10.377, 12.243], [3.53, 7.382, 9.516], [2.384, 0.374, 11.497], [6.226, 5.941, 5.748], [8.746, 0.332, 5.627], [5.19, 4.402, 9.233], [3.852, 6.575, 10.895], [8.416, 2.32, 7.401], [9.197, 0.92, 10.49], [4.08, 3.241, 9.377], [5.539, 1.998, 6.177], [4.389, 0.881, 5.907], [10.323, 5.116, 12.371], [10.294, 8.276, 10.319], [7.857, 1.382, 9.711], [3.386, 0.126, 6.948], [2.429, 1.688, 10.571], [0.642, 4.964, 9.949], [2.026, 5.938, 6.111], [8.814, 10.162, 11.452], [4.83, 9.289, 11.739], [6.672, 3.691, 9.15], [6.88, 1.986, 5.254], [7.811, 8.13, 5.49], [4.512, 8.522, 8.935], [0.859, 4.606, 8.407], [9.7, 2.176, 11.386], [1.328, 0.881, 14.287], [1.22, 8.806, 6.601], [1.204, 4.974, 11.477], [4.947, 5.417, 10.501], [9.922, 4.499, 5.864], [8.8, 5.603, 5.469], [1.813, 5.718, 7.712], [5.887, 7.891, 8.416], [8.423, 7.01, 13.79], [0.493, 2.308, 14.419], [4.439, 7.7, 11.932], [4.932, 5.23, 7.867], [3.539, 5.602, 5.646], [1.97, 9.641, 10.546], [0.271, 10.51, 15.197], [0.9, 5.006, 5.348], [4.946, 9.539, 10.141], [0.711, 9.382, 9.58], [7.746, 8.096, 10.124], [8.841, 7.731, 12.435], [4.967, 3.49, 5.953], [1.839, 7.519, 5.858], [9.63, 7.399, 14.841], [8.409, 1.913, 5.83], [7.998, 6.759, 7.705], [3.024, 1.074, 8.192], [6.496, 5.723, 22.203], [7.607, 3.973, 21.912], [5.087, 0.426, 19.501], [10.329, 0.47, 21.715], [7.649, 5.72, 16.182], [7.938, 2.224, 23.726], [2.641, 9.03, 16.301], [5.129, 2.22, 23.678], [10.328, 3.966, 21.711], [3.831, 0.47, 23.301], [9.707, 9.293, 17.773], [2.359, 0.469, 21.909], [7.609, 0.475, 21.913], [2.384, 9.123, 18.258], [1.244, 2.22, 22.192], [5.905, 5.682, 19.955], [1.246, 9.22, 22.194], [2.687, 9.221, 23.724], [2.686, 2.223, 23.718], [9.083, 3.97, 23.299], [1.246, 5.719, 22.193], [10.224, 3.823, 19.618], [1.463, 0.535, 18.154], [8.48, 4.283, 18.708], [6.496, 9.224, 22.201], [5.047, 8.698, 15.39], [10.224, 7.66, 19.541], [8.444, 7.038, 18.877], [5.08, 0.473, 21.718], [4.894, 7.607, 19.668], [2.023, 5.702, 17.93], [9.083, 0.472, 23.301], [7.94, 5.721, 23.729], [9.201, 1.712, 15.394], [10.381, 2.221, 23.671], [5.13, 5.722, 23.677], [2.358, 7.47, 21.911], [6.493, 2.223, 22.202], [3.81, 2.023, 19.654], [6.274, 9.181, 20.104], [3.832, 7.469, 23.303], [3.829, 3.97, 23.302], [10.249, 0.462, 19.36], [10.326, 7.469, 21.711], [5.13, 9.22, 23.674], [6.776, 0.448, 18.281], [2.686, 5.72, 23.723], [5.625, 4.108, 14.847], [8.994, 9.427, 20.002], [9.086, 7.471, 23.302], [7.94, 9.227, 23.728], [7.818, 2.936, 16.269], [2.364, 2.358, 18.275], [0.639, 5.728, 19.95], [5.078, 7.471, 21.718], [10.381, 5.718, 23.668], [5.078, 3.97, 21.719], [2.358, 3.972, 21.906], [10.382, 9.216, 23.67], [6.147, 7.69, 18.071], [1.034, 2.25, 20.044], [3.318, 7.152, 18.623], [0.911, 3.851, 17.952], [7.668, 9.073, 18.5], [9.032, 2.075, 19.79], [7.608, 7.474, 21.918], [7.674, 2.327, 18.258], [7.112, 5.64, 18.092], [4.072, 10.624, 17.697], [5.956, 3.79, 17.934], [3.203, 4.443, 19.022], [2.773, 0.886, 14.937], [7.555, 8.773, 16.448], [6.312, 2.278, 20.054], [3.79, 9.335, 19.793], [5.532, 0.557, 15.091], [1.055, 9.218, 19.989], [8.005, 5.482, 13.618], [4.924, 3.776, 19.685], [7.023, 7.708, 14.309], [10.268, 3.279, 12.734], [5.274, 5.971, 16.786], [6.156, 7.415, 16.0], [3.907, 10.279, 15.889], [0.946, 7.441, 17.931], [9.498, 9.081, 15.797], [6.51, 9.787, 14.418], [7.428, 4.287, 14.885], [6.126, 9.642, 12.641], [8.67, 3.058, 13.947], [8.291, 10.518, 14.752], [4.446, 4.305, 16.267], [2.871, 5.258, 16.228], [1.307, 0.528, 12.713], [3.647, 2.766, 16.836], [9.352, 1.348, 17.438]]}, "run_times": ["melt and quench of 2 cells with the learned potential PET-MAD, 64 runs (168 atoms): 2,200 to 5,316 s each on 4 vCPUs (AMD EPYC, Intel Xeon).", "r²SCAN relaxation, 128 runs (168 atoms): 105 to 1,274 s each on 16 vCPUs (AMD EPYC, Intel Xeon).", "HSE06 single point, 4 runs (168 atoms): 670 to 1,073 s each on 16 vCPUs (AMD EPYC, Intel Xeon)."]}